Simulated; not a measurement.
{"formula": "La6AgSi2", "space_group": "Immm", "property": "Bader charges", "method": {"name": "r²SCAN, with Bader's analysis of the density", "program": "our DFT code", "known_error": "In our tests on over 100 crystals, our DFT code's and VASP's mean charges of an element differed by 0.01 e in the median, and by about 0.3 e at most, in perchlorates, where our DFT code's match a calculation with all the electrons."}, "notes": ["Sites are numbered by element in the order of the structure's list, and are given only where an element's atoms differ by 0.05 e or more.", "A Bader charge is not an oxidation state: in a salt it's usually smaller, and in an alloy it also counts how the atoms share the space.", "Our own script averages the atoms' charges, and gives any maximum of the density on a bond between two like atoms of a non-metal or metalloid to those atoms.", "Electrons between the atoms, as in an electride, count as an atom's unless the density has a maximum there."], "caution": "The crystal's structure or ground state is in some doubt; see the notes after the results.", "values": {"mean_charges_e": {"La": 0.85, "Ag": -1.79, "Si": -1.65}, "charges_of_unlike_sites_e": {"La1": 0.75, "La2": 0.96, "La3": 0.84, "Ag1": -1.61, "Ag2": -1.98, "Si1": -1.73, "Si2": -1.58}, "mean_basin_volumes_Å3": {"La": 30.3, "Ag": 37.9, "Si": 29.6}}, "structure": {"cell": {"a": 10.186, "b": 10.445, "c": 10.495}, "sites": [["La", "8l", 0, 0.195, 0.2554], ["La", "8m", 0.3028, 0, 0.333], ["La", "8n", 0.2656, 0.1682, 0], ["Ag", "2a", 0, 0, 0], ["Ag", "2c", 0.5, 0.5, 0], ["Si", "4g", 0, 0.3411, 0], ["Si", "4j", 0.5, 0, 0.1137]], "relaxed_in": "r²SCAN", "starting_structure": "a calculated one from the Alexandria database"}, "ground_state": {"method": "r²SCAN", "program": "our DFT code", "energy_above_hull_meV_per_atom": 31, "magnetic_order": "ferromagnetic", "kind_of_order_is_decided_in_this_method": false}, "notes_on_the_results": {"notes": ["The remaining notes are on the crystal's structure and ground state.", "The magnetic order is undecided, since a rougher run with opposed spins, which are slight within the atomic spheres, ended near or below parallel spins and wasn't followed up. DFT often gives a metal weak moments that the real one lacks, so this one's may not be real."]}, "run_times": {"this_property": ["Our DFT code, r²SCAN single point with Bader charges (18 atoms, 192 k-points, spin-polarised): 2.9 min on 16 vCPUs (AMD EPYC)."]}}